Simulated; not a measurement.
{"formula": "ZrTiAs", "space_group": "I4/mmm", "property": "surface energy and work function", "of": {"face": "(1 0 1)", "terminations": ["half a plane of Zr, with Ti at 0.66 Å beneath it as cut", "half a plane of Zr, with As at 0.70 Å beneath it as cut"]}, "method": {"name": "r²SCAN on a slab", "program": "dft", "known_error": "In our r²SCAN tests, work functions were 0.2 eV too low on average and up to 0.7 (37 faces of 16 crystals), and five elements' mean surface energies within 21% of measurement; compounds' are untested."}, "notes": ["The surface stress is rough: in our test on one face of a metal, it went from 0.8 to 1.9 N/m with the mesh and the thickness.", "The cut leaves half of one plane on each side, and a face that ends in a whole plane can have very different values.", "The cut breaks 15.5 Zr–As (2.77 to 2.85 Å), 13.8 Zr–Zr (3.40 to 3.78 Å), 10.3 Zr–Ti (3.27 Å), 6.9 Ti–As (2.69 Å) and 6.9 Ti–Ti (2.67 Å) bonds per nm², for the two new faces together.", "The slab's two sides differ, so its energy and stress are their means, and any pair of numbers is in the order of the terminations.", "The slab is bare and stoichiometric. A learned potential (PET-OMat) chose its cut and starting positions, from which r²SCAN relaxed it, with its middle held. A reconstruction may have been missed, and no other thickness was tried."], "values": {"mean_surface_energy_J_per_m2": 2.12, "work_function_eV": [3.44, 3.66], "mean_tensile_surface_stress_averaged_over_directions_N_per_m": 2.5, "outer_atoms_move_out_from_slab_middle_A": [{"Zr": -0.16}, {"Zr": -0.28}]}, "structure": {"cell": {"a": 3.778, "c": 14.875}, "sites": [["Zr", "4e", 0, 0, 0.1791], ["Ti", "4c", 0, 0.5, 0], ["As", "4e", 0, 0, 0.3709]], "relaxed_in": "r²SCAN", "starting_structure": "a measured one from the Crystallography Open Database", "slab": {"atoms": 48, "thickness_A": 14.6, "surface_cell": {"a": 3.78, "b": 15.35, "gamma": 90.0}}}, "ground_state": {"method": "r²SCAN", "program": "dft", "energy_above_hull_meV_per_atom": 0, "magnetic_order": "none"}, "notes_on_the_results": {"notes": ["Another cut of this face gives 2.06 J/m², as the mean of its two sides.", "Another cut of this face gives 2.16 J/m²."]}, "run_times": {"this_property": ["The learned potential PET-OMat, first guess at the structure, which DFT may not use (6 atoms): 7 s on 4 vCPUs (Intel Xeon).", "The learned potential PET-OMat, screening and relaxations of candidate slabs, 3 runs (at most 112 atoms): from 38 s (1 face) to 2.3 min (12 faces) on 16 vCPUs (AMD EPYC), summing to 3.6 min.", "r²SCAN relaxation in a fixed cell, 6 runs (cell with vacuum): from 9 s (12 atoms, 100 k-points, 4 steps) to 2.5 min (48 atoms, 30 k-points, 5 steps) on 16 vCPUs, summing to 8.8 min.", "r²SCAN single point, 4 runs: from 37 s (12 atoms, 225 k-points, cell with vacuum) to 2.7 min (6 atoms, 1,980 k-points) on 4 vCPUs (AMD EPYC), summing to 5.3 min.", "r²SCAN single point, 7 runs: from 27 s (12 atoms, 1,080 k-points) to 2.7 min (48 atoms, 60 k-points, cell with vacuum) on 16 vCPUs (AMD EPYC), summing to 11 min.", "Together these used 6.6 vCPU-hours.", "These runs were for 6 cuts of its faces together."]}}